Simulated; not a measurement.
{"formula": "Si3P4", "space_group": "P-43m", "property": "point defect", "of": {"defect": "interstitial H"}, "method": {"name": "r²SCAN supercell at one k-point, searched from several starting structures in PBEsol, corrected for its size, and set against HSE06's band edges", "program": "VASP 6.6.1, with our DFT code for the band edges and the permittivity, and pydefect 0.10.1 for the correction", "known_error": "Hydrogen's levels were 0.07 eV from measured ones on average in eight semiconductors; formation energies were 0.5 eV off for Schottky and Frenkel pairs, nearly all in halides, and a like calculation of neutral oxygen vacancies was 0.8 eV off."}, "notes": ["Charges from +1 to −1 were calculated, in a supercell of 56 atoms whose images lie 10.2 Å apart. There, at one mean-value k-point, away from Γ, VASP relaxed eleven defect structures with PBEsol, and then, with r²SCAN, the best at each charge that the defect held. A relaxation stops, often at its first step in the second functional, once it is predicted to gain under 4 meV more in the first or 8 meV in the second, and that gain is counted. One that runs out of steps may have up to 50 meV left. The size correction (after Kumagai and Oba) uses a static permittivity of 13.1.", "H₂ is taken as no richer than at 1000 K and 1 bar, and all else is at 0 K.", "Only the nearest neighbours are listed, so longer bonds may be left out."], "values": {"host_band_gap_eV": 1.02, "stable_charges": [1, 0], "transition_levels": [{"charges": "+1/0", "above_valence_band_eV": 0.97, "below_conduction_band_eV": 0.04, "kind": "shallow donor"}], "formation_energy_with_fermi_level_at_valence_band_top_eV": {"+1": 0.26, "0": 1.24, "-1": 2.83}, "formation_energy_with_fermi_level_in_mid_gap_eV": 0.77, "growth_for_these_energies": {"favours_the_defect": "most", "chemical_potentials_from_elements_at_0_K_eV": {"H": -0.71}, "in_equilibrium_with": ["H₂ gas at 1000 K and 1 bar"]}}, "structure": {"cell": {"a": 5.083}, "sites": [["Si", "3c", 0, 0.5, 0.5], ["P", "4e", 0.2274, 0.2274, 0.2274]], "relaxed_in": "r²SCAN", "starting_structure": "a calculated one from the Alexandria database"}, "ground_state": {"method": "r²SCAN", "program": "our DFT code", "energy_above_hull_meV_per_atom": 31, "magnetic_order": "none"}, "notes_on_the_results": {"notes": ["Aligned by the mean electrostatic potential, HSE06's valence-band top lies 0.31 eV below r²SCAN's, and its conduction-band bottom 0.08 eV above r²SCAN's, whose gap is 0.63 eV with the supercell's settings. Unless it is said below, a deep level stays put while those edges move, so its depth changes by that edge's shift.", "The level (+1/0) is shallow: no deeper state of its electron was found by a search that began in PBEsol, and a hydrogen-like model with a calculated band mass of 0.54 free-electron masses binds it by roughly 0.043 eV. No negative state was found to be stable in the gap (though the crossing (+1/−1) lies only 0.27 eV inside the conduction band).", "At a charge of +1, it has 1 P at 1.40 Å.", "At a charge of −1 it or the atoms near it can rearrange, but the best such structure that was found misses being stable by 0.58 eV where it comes nearest: it has 1 Si at 1.60 Å.", "The remaining notes are on the crystal's structure and ground state.", "At its size, the gap in r²SCAN is typically 20 to 40% too narrow, by our tests, and can be under half the real one."]}, "run_times": {"this_property": ["Our DFT code, r²SCAN single point (7 atoms, 5×5×5 k-mesh): 3 s on 4 vCPUs (Intel Xeon 6975P-C).", "Our DFT code, HSE06 single point with band energies (7 atoms, 108 k-points, bands at 2 k-points): 15 s on 16 vCPUs (AMD EPYC).", "Our DFT code, r²SCAN single point with band energies (7 atoms, 128 k-points, bands at 4 k-points): 4 s on 4 vCPUs (AMD EPYC).", "Our DFT code, r²SCAN DFPT Γ-point phonons, permittivity and Born charges with their ground state (7 atoms, 500 k-points, 14×14×14 k-mesh for the density and further k-points of its own for the field's response): 45 s on 16 vCPUs (AMD EPYC).", "pydefect, finite-size charge corrections, 11 runs: 2 to 3 s each on 4 vCPUs, summing to 23 s.", "Its runs, timed or not, include those on the perfect crystal, and any on an element, but not those behind its hull of competing phases."]}}